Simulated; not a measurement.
{"formula": "TiSi", "space_group": "Pnma", "property": "relaxed structure and ground state", "method": {"name": "AM05", "program": "VASP 6.6.1", "in_general": "The crystal is relaxed with density functional theory in VASP, a plane-wave PAW code, using AM05, a GGA functional, with spin. DFT starts from a learned potential's guess (PET-MAD or PET-OMat) where that lies near the starting structure, and from the starting structure too where the guess goes far. A few collinear magnetic orders are tried wherever a moment survives, and the relaxation keeps the starting symmetry unless such an order lowers it. All this is at 0 K, for perfectly ordered crystals, without zero-point energy, spin–orbit coupling, a Hubbard U or long-range dispersion forces. VASP gives the energies, forces and stresses, and our own optimiser moves the atoms and the cell, with the stress corrected for the finite cutoff."}, "values": {"volume_Å3_per_atom": 14.45, "density_g_per_cm3": 4.37, "formation_energy_eV_per_atom": -0.874, "band_gap_eV": 0.0, "magnetic_order": "none"}, "structure": {"cell": {"a": 6.439, "b": 3.617, "c": 4.962}, "sites": [["Ti", "4c", 0.176, 0.25, 0.1293], ["Si", "4c", 0.0439, 0.25, 0.6463]], "relaxed_in": "AM05", "starting_structure": "a calculated one from the Materials Project", "before_relaxation": {"space_group": "Pnma", "cell": {"a": 6.512, "b": 3.632, "c": 4.993}, "sites": [["Ti", "4c", 0.1757, 0.25, 0.1282], ["Si", "4c", 0.0439, 0.25, 0.6446]]}}, "notes_on_the_results": {"notes": ["Relaxed TiSi: space group Pnma, 8 atoms in the primitive cell, 14.45 Å³ per atom, 4.37 g/cm³", "Neighbours: Ti has 7 Si at 2.54 to 2.74 Å and 8 Ti (2 at 3.17, 4 at 3.21 and 2 at 3.44 Å). Si has 2 Si at 2.39 Å and 7 Ti at 2.54 to 2.74 Å.", "Formation energy: −0.874 eV per atom, from ω-Ti (space group P6/mmm; AM05 puts this form 16 meV per atom lower than hcp Ti) and Si (space group Fd-3m).", "Magnetism: no moments. No lower state came from starting with parallel spins.", "Band gap (AM05): none, as the valence and conduction bands overlap, by at least 0.44 eV. The density of states at the Fermi level, averaged over about 0.1 eV, is 0.26 per eV per atom."]}, "run_times": {"this_calculation": ["VASP, AM05 single point, 4 runs (8 atoms): from 30 s (200 k-points, light settings) to 50 s (384 k-points) on 16 vCPUs, summing to 2.8 min.", "The learned potential PET-OMat, finite-difference Hessian to precondition DFT's relaxation (8 atoms): 8 s on 4 vCPUs (Intel Xeon).", "VASP, AM05 relaxation (8 atoms, 168 k-points, 4 steps): 2.2 min on 16 vCPUs (Intel Xeon).", "VASP, AM05 single point with band energies (8 atoms, 384 k-points, bands at 853 k-points): 4.0 min on 16 vCPUs (AMD EPYC).", "Together these used 2.4 vCPU-hours."]}}